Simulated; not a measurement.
{"formula": "As2S3O12", "space_group": "P2_1/c", "property": "band gap", "method": {"name": "HSE06, without phonons or spin–orbit coupling, but for the values that name the coupling", "program": "dft"}, "notes": ["HSE06's band edges were sought on its k-mesh, at points where the ground state's bands lie at or near their edges, and where its own levels pointed to a narrower gap. So a place that symmetry doesn't fix is usually taken from those bands, and is only rough.", "Coordinates of k are in the reciprocal axes of the conventional cell."], "values": {"band_gap_eV": 6.49, "gap_type": "indirect", "valence_top_at": "Γ", "conduction_bottom_at": "near k = (0.44, 0, 0.24)", "least_direct_gap_eV": 6.53, "least_direct_gap_at": "near k = (0.37, 0, 0.18)", "band_gap_with_spin_orbit_eV": 6.47}, "structure": {"cell": {"a": 9.371, "b": 5.201, "c": 19.01, "beta": 89.76}, "sites": [["As", "4e", 0.1251, 0.1803, 0.3686], ["As", "4e", 0.3718, 0.2517, 0.1288], ["S", "4e", 0.1424, 0.5805, 0.6842], ["S", "4e", 0.1969, 0.0501, 0.5139], ["S", "4e", 0.4209, 0.1448, 0.8489], ["O", "4e", -0.0004, 0.5552, 0.6424], ["O", "4e", 0.1081, 0.0531, 0.5761], ["O", "4e", 0.1417, 0.2371, 0.9635], ["O", "4e", 0.156, 0.6676, 0.2125], ["O", "4e", 0.1511, 0.1382, 0.2303], ["O", "4e", 0.2174, 0.6831, 0.9761], ["O", "4e", 0.2624, 0.0709, 0.8454], ["O", "4e", 0.253, 0.5414, 0.6241], ["O", "4e", 0.3449, 0.1633, 0.5359], ["O", "4e", 0.4282, 0.1001, 0.3789], ["O", "4e", 0.4912, 0.095, 0.7833], ["O", "4e", 0.4793, 0.5521, 0.4037]], "relaxed_in": "r²SCAN+rVV10", "starting_structure": "a measured one from the Crystallography Open Database"}, "ground_state": {"method": "r²SCAN+rVV10", "program": "dft", "energy_above_hull_meV_per_atom": 0, "band_gap_eV": 5.28, "magnetic_order": "none"}, "notes_on_the_results": {"notes": ["The gap with spin–orbit coupling is HSE06's, less the 0.02 eV that the coupling takes from the gap in r²SCAN on this structure."], "on_the_method": {"known_error": "In our tests on 19 crystals other than halides to which it gave over 6 eV, HSE06 missed the measured gap, mostly an edge of absorption, by 0.65 eV on average, and was usually too narrow."}}, "run_times": {"this_property": ["HSE06 single point with band energies (68 atoms, 6 k-points, bands at 8 k-points): 93 s on 32 vCPUs (AMD EPYC).", "r²SCAN single point, 2 runs (68 atoms): 13 s (12 k-points) and 29 s (40 k-points) on 16 vCPUs (AMD EPYC).", "r²SCAN single point with band energies, 3 runs (68 atoms, 12 k-points): from 30 s (bands at 30 k-points) to 61 s (bands at 60 k-points) on 16 vCPUs (AMD EPYC), summing to 2.0 min.", "r²SCAN+SOC single point with band energies (68 atoms, 12 k-points, with a search for the band edges over many further k-points): 86 s on 16 vCPUs (AMD EPYC).", "Together these used 1.9 vCPU-hours.", "Of these, the runs added for a study of the band edges with spin–orbit coupling (methods run: r²SCAN, r²SCAN+SOC) used 67 vCPU-minutes.", "A calculation may also rest on runs that weren't added for it."]}}